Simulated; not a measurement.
{"formula": "AlVCl6", "space_group": "C2/c", "property": "altermagnetism and spin splitting", "method": {"name": "r²SCAN+U+rVV10 (U = 1 eV on V)", "program": "dft", "known_error": "Its classing of a given order agreed with a second analysis for all 137 antiferromagnets in our tests, so it is as sure as the calculated order and structure."}, "notes": ["These values belong to the calculated collinear order, which may well not be the real one, and another order would have others.", "The remaining notes are on the crystal's structure and ground state.", "In our tests on five chlorides and bromides, the gap in r²SCAN with a U was up to 1.5 eV too narrow.", "r²SCAN+U+rVV10 can choose the wrong magnetic order, or give one to a crystal that really has none.", "With a U, an order of the d orbitals can distort a crystal far more than it really does."], "structure": {"cell": {"a": 6.025, "b": 10.375, "c": 11.569, "beta": 90.48}, "sites": [["Al", "4e", 0, 0.1664, 0.25], ["V", "4e", 0, 0.502, 0.25], ["Cl", "8f", 0.1396, 0.3292, 0.3669], ["Cl", "8f", 0.172, 0.0131, 0.3654], ["Cl", "8f", 0.1853, 0.344, 0.8661]], "relaxed_in": "r²SCAN+U+rVV10 (U = 1 eV on V)", "starting_structure": "a guess, made by putting other elements into another crystal's structure, and relaxing or resizing it with learned potentials"}, "values": {"is_altermagnet": false, "largest_spin_moment_within_a_sphere_μB": 1.74}, "ground_state": {"method": "r²SCAN+U+rVV10", "program": "dft", "energy_above_hull_meV_per_atom": 1, "magnetic_order": "antiferromagnetic"}, "notes_on_the_results": {"notes": ["In the calculated order, spins are opposed in all of the V–V pairs at 5.78 Å and in half at 6.00 Å. The real crystal's pattern can be another.", "It isn't an altermagnet, since a translation takes one spin's atoms to the other's, which makes the two spins' bands the same at every k-point. None of the orders that were searched is one.", "The remaining notes are on the crystal's structure and ground state.", "The crystal's relaxation began in space group P-31c with 16 atoms in the primitive cell, and didn't keep that symmetry."]}}